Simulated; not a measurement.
{"title": "PH₃(g) + CH₃* → PH₂* + CH₄(g), at a surface Ga atom on GaAs(111)A-2×2", "sort": "exchange with a surface group", "process": "epitaxy on GaAs from the vapour, or its doping, pretreatment or contamination", "equation": "PH₃(g) + CH₃* → PH₂* + CH₄(g)", "surface": "GaAs(111)A-2×2: one Ga vacancy in each 2×2 unit. It is clean but for the reacting site. The site is two bonded surface atoms (Ga and As), of which the first bears CH₃ and the second H. The step takes place at the first of those two atoms. In the equation, * marks a group on the surface.", "molecules": ["phosphine"], "series": [{"series": "exchange with a surface group, as the reaction changes (crystal: GaAs; face: (111)A-2×2; cover of the other sites: none; other atom's group: H; at a surface Ga atom)", "what_changes": "the reaction", "here": "PH₃(g) + CH₃* → PH₂* + CH₄(g)"}, {"series": "exchange with a surface group, as the face changes (reaction: PH₃(g) + CH₃* → PH₂* + CH₄(g); crystal: GaAs; cover of the other sites: none; other atom's group: H; at a surface Ga atom)", "what_changes": "the face", "here": "(111)A-2×2"}, {"series": "exchange with a surface group, as the crystal changes (reaction: PH₃(g) + CH₃* → PH₂* + CH₄(g); face: (111)A-2×2; cover of the other sites: none; other atom's group: H)", "what_changes": "the crystal", "here": "GaAs, at a surface Ga atom"}], "method": {"slab": "The slab has 8 atomic layers, and was built at the bulk's r²SCAN+rVV10 lattice constants. Its lowest two layers are held, as is the underside's ending of H on three dangling bonds in four. The top's reconstruction and cover were chosen, and weren't tested against others. For this record DFT relaxed all but the 33 held atoms of the slab's 107 (Ga₄₅As₄₈CH₁₃), in a periodic cell of 13.83 by 13.83 Å at 60° (1.66 nm²) that is 27.5 Å high.", "dft": "Plane-wave PAW DFT in our DFT code, with a cutoff of 510 eV (around which the plane waves fade out), a 2×2 mesh of k-points shifted from Γ by 0.5 and 0.5 of a step, Gaussian smearing of 0.02 eV and a dipole correction. Each gas is one molecule in a box, at the same cutoff. Structures were converged on r²SCAN+rVV10's own forces, to 0.03 eV/Å unless a doubt says otherwise, by our optimiser, in which a learned potential only chooses the next point. Each energy is then a single point with a search for lower electronic states, magnetic ones included. The values in HSE06-D3(BJ), rev-vdW-DF2, RPBE and ωB97M-V are such single points on r²SCAN+rVV10's structures, and not those methods' own minima or saddles. RPBE has no dispersion term, so can put a state that dispersion binds, as it does a large adsorbed molecule, far too high.", "search": "Paths were searched with the potential PET-MAD (PET-MAD-S 1.6, learned from r²SCAN without spin), with D3(BJ) added. From 1 choice of reacting atoms it relaxed 132 poses with the bonds half made, tried to climb from 17 of them to saddles, and drove the bonds from 10 other starts, and found 25 paths, repeats included. 3 of the lowest paths were then tried in DFT. The record gives one that runs downhill from the gas if there is one, and otherwise the lowest, preferring those without side reactions. Each saddle has a negative curvature in DFT, and was followed down on both sides. A lower path, or another reaction altogether, may exist. Any barrier between the gas and the path's start wasn't searched for in DFT.", "zero_point_terms": "They are harmonic, from the vibrations of 13 atoms at and around the reacting bonds, with all the others held. Each is for r²SCAN+rVV10's own states, and needn't suit a method whose value is between others.", "warnings": "The optimiser's points go through the program's interface for dynamics, which can warn of a trajectory's energy whenever the search jumps to an unrelated structure. A real change of electronic state at a given structure shows against its single point, and is then listed as a doubt."}, "known_errors": ["This sort of step hasn't been checked against measurements. Where 17 of our saddles' energies from the gas were set against experiments, mostly for small molecules on silicon and metals, r²SCAN+rVV10 was off by 0.38 eV on average (70% of their mean size), and too low in 16. On the same structures the error was 0.30 eV (55%) in rev-vdW-DF2, 0.28 eV (51%) in RPBE.", "In 94 random steps of this kind, a second search with two to four times the tries found a path more than 0.1 eV lower, or one with no barrier, in 6, where barriers averaged 1.0 eV. Six slower ones hadn't ended, and neither search can find a mechanism that wasn't among its routes.", "On our structures, mostly of non-metals, VASP's single points repeated 133 of r²SCAN+rVV10's barriers to 0.008 eV on average (1% of their mean size), and 159 reaction energies to 0.012 eV (1%). A finer k-mesh moved such values by under 0.01 eV on average (under 1%), and by 0.17 eV at most.", "Energies are electronic ones, extrapolated to no smearing, with no zero-point, thermal or entropy terms and no spin–orbit coupling. They hold for this slab and coverage, and the slab's size wasn't varied for this case."], "reacting_bonds": {"site_and_mechanism": "the molecule's H atom bonds to the surface group's C atom, and the rest of the molecule stays on the surface", "bonds_to_form": ["H109–C104"], "bonds_to_break": ["P108–H109", "Ga4–C104"], "pairs_that_the_search_drew_together": ["P108–Ga4"]}, "outcome": "One saddle was found on the path.", "values": [{"quantity": "barrier", "definition": "The energy of the saddle less that of the path's start.", "eV": {"r²SCAN+rVV10": 1.11, "HSE06-D3(BJ)": 1.14, "rev-vdW-DF2": 1.09, "RPBE": 1.18, "ωB97M-V": 1.36}, "agreement": "The slab's 4 methods with dispersion span 0.27 eV, or 24% of r²SCAN+rVV10's value.", "zero_point_term_to_add_eV": {"r²SCAN+rVV10": -0.08}}, {"quantity": "saddle's energy from the gas", "definition": "The energy of the saddle less that of the reactants apart. It's negative where the saddle lies below the gas's level.", "eV": {"r²SCAN+rVV10": 0.46, "HSE06-D3(BJ)": 0.39, "rev-vdW-DF2": 0.58, "RPBE": 1.07, "ωB97M-V": 0.76}, "agreement": "The slab's 4 methods with dispersion agree on the sign, and span 0.37 eV, or 80% of r²SCAN+rVV10's value. RPBE, without dispersion, has the same sign as r²SCAN+rVV10.", "zero_point_term_to_add_eV": {"r²SCAN+rVV10": -0.02}}, {"quantity": "reverse barrier", "definition": "The energy of the saddle less that of the path's end.", "eV": {"r²SCAN+rVV10": 1.4, "HSE06-D3(BJ)": 1.43, "rev-vdW-DF2": 1.46, "RPBE": 1.69, "ωB97M-V": 1.67}, "agreement": "The slab's 4 methods with dispersion span 0.27 eV, or 19% of r²SCAN+rVV10's value.", "zero_point_term_to_add_eV": {"r²SCAN+rVV10": -0.11}}, {"quantity": "adsorption energy", "definition": "The energy of the path's start less that of the reactants apart. It's negative where the gas binds, before it reacts. Only places near the reacting sites were searched.", "eV": {"r²SCAN+rVV10": -0.65, "HSE06-D3(BJ)": -0.76, "rev-vdW-DF2": -0.51, "RPBE": -0.11, "ωB97M-V": -0.6}, "agreement": "The slab's 4 methods with dispersion agree on the sign, and span 0.25 eV, or 38% of r²SCAN+rVV10's value. RPBE, without dispersion, has the same sign as r²SCAN+rVV10.", "zero_point_term_to_add_eV": {"r²SCAN+rVV10": 0.07}}, {"quantity": "reaction energy", "definition": "The energy of the products apart less that of the reactants apart. It's negative where the step releases energy. The surface after was relaxed from this path's end, and may not be in its lowest form.", "eV": {"r²SCAN+rVV10": -0.76, "HSE06-D3(BJ)": -0.84, "rev-vdW-DF2": -0.74, "RPBE": -0.72, "ωB97M-V": -0.71}, "agreement": "The slab's 4 methods with dispersion agree on the sign, and span 0.13 eV, or 17% of r²SCAN+rVV10's value. RPBE, without dispersion, has the same sign as r²SCAN+rVV10.", "zero_point_term_to_add_eV": {"r²SCAN+rVV10": 0.06}}, {"quantity": "reaction energy before anything leaves", "definition": "The energy of the path's end less that of the reactants apart.", "eV": {"r²SCAN+rVV10": -0.94, "HSE06-D3(BJ)": -1.04, "rev-vdW-DF2": -0.88, "RPBE": -0.62, "ωB97M-V": -0.91}, "agreement": "The slab's 4 methods with dispersion agree on the sign, and span 0.16 eV, or 17% of r²SCAN+rVV10's value. RPBE, without dispersion, has the same sign as r²SCAN+rVV10.", "zero_point_term_to_add_eV": {"r²SCAN+rVV10": 0.1}}, {"quantity": "desorption energy of what leaves", "definition": "The energy of the products apart less that of the path's end. It includes the surface's relaxation afterwards, and no barrier to it was searched for.", "eV": {"r²SCAN+rVV10": 0.17, "HSE06-D3(BJ)": 0.21, "rev-vdW-DF2": 0.13, "RPBE": -0.1, "ωB97M-V": 0.2}, "agreement": "The slab's 4 methods with dispersion agree on the sign, and span 0.08 eV, or 47% of r²SCAN+rVV10's value. RPBE, without dispersion, has the opposite sign to r²SCAN+rVV10.", "zero_point_term_to_add_eV": {"r²SCAN+rVV10": -0.03}}], "rate_constants": {"about": "log₁₀ of rates in s⁻¹ over one saddle at one site, by harmonic transition-state theory. Each takes its method's energies, and r²SCAN+rVV10's quantum vibrations of the atoms that the zero-point terms cover, with those under 50 cm⁻¹ raised to that. The spread is that of the methods with dispersion. It isn't the whole error, since tunnelling, other paths, anharmonic motion and the other atoms' entropy are left out. None is given where a barrier is too low for the theory, or from a molecule that the method binds by under 3kT. They haven't been checked against measurements, and aren't rates of growth or etching.", "tables": [{"of": "From the gas over the saddle. It's for a free site and an ideal gas at 1 Torr, and holds while adsorbed molecules mostly desorb again. None is given where they would mostly fill the site.", "rates": [{"celsius": 400, "log10_per_second": {"r²SCAN+rVV10": -1.7, "HSE06-D3(BJ)": -1.1, "rev-vdW-DF2": -2.6, "RPBE": -6.2, "ωB97M-V": -3.9}, "spread_in_decades": 2.8}, {"celsius": 550, "log10_per_second": {"r²SCAN+rVV10": -1.0, "HSE06-D3(BJ)": -0.5, "rev-vdW-DF2": -1.7, "RPBE": -4.7, "ωB97M-V": -2.8}, "spread_in_decades": 2.3}, {"celsius": 700, "log10_per_second": {"r²SCAN+rVV10": -0.5, "HSE06-D3(BJ)": -0.1, "rev-vdW-DF2": -1.1, "RPBE": -3.6, "ωB97M-V": -2.0}, "spread_in_decades": 1.9}]}, {"of": "From the path's start over the saddle. The molecule can desorb instead, so this doesn't rank gases by how readily they react.", "rates": [{"celsius": 400, "log10_per_second": {"r²SCAN+rVV10": 3.9, "HSE06-D3(BJ)": 3.6, "rev-vdW-DF2": 4.0, "RPBE": null, "ωB97M-V": 2.0}, "spread_in_decades": 2.0}, {"celsius": 550, "log10_per_second": {"r²SCAN+rVV10": 5.3, "HSE06-D3(BJ)": 5.1, "rev-vdW-DF2": 5.4, "RPBE": null, "ωB97M-V": 3.8}, "spread_in_decades": 1.6}, {"celsius": 700, "log10_per_second": {"r²SCAN+rVV10": 6.3, "HSE06-D3(BJ)": 6.1, "rev-vdW-DF2": 6.4, "RPBE": null, "ωB97M-V": 5.0}, "spread_in_decades": 1.4}]}]}, "states": {"about": "All of these are r²SCAN+rVV10's, unless a key names another method. An atom's number is its place in the cell, and a bonded neighbour is any atom within about 1.3 times the sum of the covalent radii, which at a saddle can be a mere contact. Energies count from the surface before the step, with any arriving gas far away. An imaginary wavenumber is from DFT's curvature along a direction that the optimiser's model gave, so its size is a lower limit. Stiff vibrations are the harmonic ones above 1300 cm⁻¹, of the atoms around the reacting bonds alone. A slab's gap and edges are those of the whole thin slab at its k-points, surface states and underside included, so they aren't the material's own. Those points omit Γ, so they can overstate even the slab's gap, and serve only to compare states. Where a molecule has no bound empty level, its LUMO is a state of its box. The dipole is the whole cell's, and is positive where its positive end is on top.", "in_order": [{"state": "the surface before the step", "is": "a minimum", "lengths_Å": {"Ga4–C104": 1.97}, "stiff_vibrations_per_cm": [1447, 1449, 2144, 3019, 3108, 3112], "bonded_neighbours_Å": {"Ga4": "C104 1.97, As17 2.45, As13 2.50, As14 2.51", "C104": "H106 1.09, H105 1.09, H107 1.09, Ga4 1.97"}, "bader_charges_e": {"Ga4": 0.94, "C104": -0.38}, "gap_eV": {"r²SCAN+rVV10": 1.32, "HSE06-D3(BJ)": 1.69}, "band_edges_from_the_vacuum_eV": {"r²SCAN+rVV10": {"highest_filled": -4.56, "lowest_empty": -3.23}, "HSE06-D3(BJ)": {"highest_filled": -4.69, "lowest_empty": -3.0}}, "dipole_e_Å": 0.02}, {"state": "the arriving gas", "is": "a molecule of PH₃", "lengths_Å": {"P108–H109": 1.42}, "stiff_vibrations_per_cm": [2395, 2403, 2405], "bonded_neighbours_Å": {"P108": "H109 1.42, H110 1.42, H111 1.42", "H109": "P108 1.42"}, "bader_charges_e": {"P108": 1.52, "H109": -0.51}, "homo_lumo_gap_eV": {"r²SCAN+rVV10": 6.77, "HSE06-D3(BJ)": 6.92}}, {"state": "the path's start", "is": "a minimum", "energy_eV": -0.65, "lengths_Å": {"H109–C104": 3.37, "P108–H109": 1.41, "Ga4–C104": 1.98, "P108–Ga4": 4.63}, "bonded_neighbours_Å": {"Ga4": "C104 1.98, As17 2.44, As13 2.48, As14 2.51", "C104": "H105 1.09, H106 1.09, H107 1.09, Ga4 1.98", "P108": "H110 1.41, H111 1.41, H109 1.41, Ga3 2.51", "H109": "P108 1.41"}, "bader_charges_e": {"Ga4": 0.93, "C104": -0.38, "P108": 1.6, "H109": -0.49, "sum over the atoms from the gas": 0.13}, "gap_eV": {"r²SCAN+rVV10": 1.32, "HSE06-D3(BJ)": 1.69}, "dipole_e_Å": 0.51, "other_bonds_since_the_reactants": "Ga3–P108 formed"}, {"state": "the saddle", "is": "a saddle", "energy_eV": 0.46, "lengths_Å": {"H109–C104": 1.43, "P108–H109": 1.76, "Ga4–C104": 2.2, "P108–Ga4": 3.67}, "angles_deg": {"P108–H109–C104": 161, "Ga4–C104–H109": 75}, "imaginary_wavenumber_per_cm": 1199, "bonded_neighbours_Å": {"Ga4": "C104 2.20, As17 2.42, As13 2.44, As14 2.50", "C104": "H106 1.09, H107 1.09, H105 1.10, Ga4 2.20", "P108": "H111 1.41, H110 1.42, H109 1.76, Ga3 2.38", "H109": "P108 1.76"}, "bader_charges_e": {"Ga4": 0.86, "C104": -0.43, "P108": 0.8, "H109": 0.2}, "gap_eV": {"r²SCAN+rVV10": 1.35, "HSE06-D3(BJ)": 1.71}, "dipole_e_Å": 0.35, "other_bonds_since_the_reactants": "Ga3–P108 formed"}, {"state": "the path's end", "is": "a minimum", "energy_eV": -0.94, "lengths_Å": {"H109–C104": 1.09, "P108–H109": 3.25, "Ga4–C104": 3.23, "P108–Ga4": 4.94}, "bonded_neighbours_Å": {"Ga4": "As17 2.38, As13 2.40, As14 2.43", "C104": "H107 1.09, H106 1.09, H105 1.09, H109 1.09", "P108": "H111 1.42, H110 1.42, Ga3 2.34", "H109": "C104 1.09"}, "bader_charges_e": {"Ga4": 0.7, "C104": -0.02, "P108": 0.7, "H109": 0.0}, "gap_eV": {"r²SCAN+rVV10": 1.31, "HSE06-D3(BJ)": 1.68}, "dipole_e_Å": -0.11, "other_bonds_since_the_reactants": "Ga3–P108 formed"}, {"state": "the surface after the step", "is": "a minimum", "lengths_Å": {"P108–Ga4": 4.91}, "stiff_vibrations_per_cm": [2148, 2365, 2373], "bonded_neighbours_Å": {"Ga4": "As17 2.38, As13 2.40, As14 2.43", "P108": "H111 1.42, H110 1.42, Ga3 2.34"}, "bader_charges_e": {"Ga4": 0.68, "P108": 0.71}, "gap_eV": {"r²SCAN+rVV10": 1.3, "HSE06-D3(BJ)": 1.67}, "band_edges_from_the_vacuum_eV": {"r²SCAN+rVV10": {"highest_filled": -4.8, "lowest_empty": -3.5}, "HSE06-D3(BJ)": {"highest_filled": -4.95, "lowest_empty": -3.28}}, "dipole_e_Å": -0.19, "other_bonds_since_the_reactants": "Ga3–P108 formed"}, {"state": "the leaving gas", "is": "a molecule of CH₄", "lengths_Å": {"H109–C104": 1.09}, "bonded_neighbours_Å": {"C104": "H106 1.09, H107 1.09, H109 1.09, H105 1.09", "H109": "C104 1.09"}, "bader_charges_e": {"C104": 0.02, "H109": -0.01}, "homo_lumo_gap_eV": {"r²SCAN+rVV10": 9.73, "HSE06-D3(BJ)": 10.18}}]}, "structures": {"about": "Positions in Å of the reacting groups and the atoms that hold them, with the vacuum along +z. The slab is periodic in its plane, so two bonded atoms may be printed a cell apart. The minima and saddles are r²SCAN+rVV10's.", "the path's start": "Ga3 12.76 2.10 17.69; Ga4 9.25 4.14 18.17; As13 10.39 2.16 17.22; As14 6.90 4.00 17.29; As17 10.22 6.25 17.43; C104 9.18 3.92 20.14; H105 8.43 4.59 20.57; H106 8.92 2.90 20.41; H107 10.15 4.18 20.58; P108 12.69 1.78 20.18; H109 12.20 2.76 21.07; H110 13.94 1.54 20.78; H111 11.98 0.66 20.66", "the saddle": "Ga3 12.76 2.11 17.89; Ga4 9.31 4.10 17.96; As13 10.44 2.10 17.12; As14 6.90 3.99 17.30; As17 10.26 6.27 17.44; C104 9.14 4.08 20.15; H105 8.30 4.74 19.86; H106 8.68 3.22 20.65; H107 9.70 4.68 20.87; P108 11.81 2.43 20.06; H109 10.37 3.43 19.87; H110 12.64 2.74 21.15; H111 11.29 1.20 20.52", "the path's end": "Ga3 12.80 2.09 18.16; Ga4 9.26 4.16 17.50; As13 10.49 2.11 17.25; As14 6.84 4.00 17.29; As17 10.25 6.32 17.40; C104 8.96 4.10 20.72; H105 8.52 5.01 20.32; H106 8.36 3.24 20.43; H107 8.99 4.17 21.81; P108 12.56 2.01 20.49; H109 9.98 3.98 20.36; H110 13.93 1.70 20.71; H111 12.17 0.64 20.50"}, "run_times": ["relaxations with the learned potential PET-MAD and D3(BJ) (107 atoms): 23 s on 8 vCPUs (AMD EPYC).", "search for the step's paths with the learned potential PET-MAD and D3(BJ) (111 atoms): 1,840 s on 16 vCPUs (AMD EPYC).", "r²SCAN+rVV10 relaxation in our DFT code, with the learned potential PET-MAD choosing the steps, 5 runs (106 to 111 atoms): 147 to 423 s each on 16 vCPUs (AMD EPYC, AMD EPYC 9755, Intel Xeon).", "r²SCAN+rVV10 single point in our DFT code, with a search for lower electronic states, 8 runs (106 to 111 atoms): 244 to 536 s each on 16 vCPUs (AMD EPYC, Intel Xeon).", "r²SCAN+rVV10 relaxation of a molecule in our DFT code, with the learned potential PET-MAD choosing the steps, 3 runs (4 to 5 atoms): 12 to 48 s each on 8 vCPUs (AMD EPYC, Intel Xeon).", "r²SCAN+rVV10 single point of a molecule in our DFT code, with a search for lower electronic states, 2 runs (4 to 5 atoms): 16 to 51 s each on 8 vCPUs (AMD EPYC, Intel Xeon).", "r²SCAN+rVV10 search for saddles and their ends in our DFT code, with the learned potential PET-MAD choosing the steps (111 atoms): 4,045 s on 16 vCPUs (Intel Xeon).", "rev-vdW-DF2 single point of a molecule in our DFT code, with a search for lower electronic states, 2 runs (4 to 5 atoms): 9 to 53 s each on 8 vCPUs (AMD EPYC, Intel Xeon).", "RPBE single point of a molecule in our DFT code, with a search for lower electronic states, 2 runs (4 to 5 atoms): 6 to 21 s each on 8 vCPUs (AMD EPYC, Intel Xeon).", "HSE06-D3(BJ) single point of a molecule in our DFT code, with a search for lower electronic states, 2 runs (4 to 5 atoms): 10 to 36 s each on 8 vCPUs (AMD EPYC, Intel Xeon).", "ωB97M-V single point of a molecule in our DFT code, with a search for lower electronic states, 2 runs (4 to 5 atoms): 29 to 114 s each on 8 vCPUs (AMD EPYC, Intel Xeon).", "rev-vdW-DF2 single point in our DFT code, with a search for lower electronic states (107 atoms): 221 s on 16 vCPUs (Intel Xeon).", "RPBE single point in our DFT code, with a search for lower electronic states (107 atoms): 296 s on 16 vCPUs (Intel Xeon).", "HSE06-D3(BJ) single point in our DFT code, with a search for lower electronic states (107 atoms): 850 s on 32 vCPUs (Intel Xeon).", "ωB97M-V single point in our DFT code, with a search for lower electronic states (107 atoms): 11,695 s on 32 vCPUs (Intel Xeon).", "rev-vdW-DF2 single points on 4 structures in our DFT code, with a search for lower electronic states (111 atoms): 1,339 s on 16 vCPUs (Intel Xeon).", "RPBE single points on 4 structures in our DFT code, with a search for lower electronic states (111 atoms): 835 s on 16 vCPUs (Intel Xeon).", "HSE06-D3(BJ) single points on 4 structures in our DFT code, with a search for lower electronic states (111 atoms): 5,699 s on 32 vCPUs (Intel Xeon).", "ωB97M-V single points on 4 structures in our DFT code, with a search for lower electronic states (111 atoms): 26,632 s on 32 vCPUs (Intel Xeon).", "r²SCAN+rVV10 force constants by finite differences in our DFT code, 5 runs (106 to 111 atoms): 2,531 to 5,129 s each on 16 vCPUs (AMD EPYC, Intel Xeon).", "r²SCAN+rVV10 force constants by finite differences in our DFT code, 2 runs (4 to 5 atoms): 36 to 180 s each on 8 vCPUs (AMD EPYC, Intel Xeon)."]}